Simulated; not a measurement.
{"formula": "Rb3V(PO4)2", "space_group": "P-3m1", "property": "magnetic ground state among collinear orders", "method": {"name": "r²SCAN+U (U = 1 eV on V)", "program": "dft", "known_error": "On oxides and halides with a U in our tests, it told rightly whether a magnet has a net moment or is an antiferromagnet in 158 of 184, missed measured ordered moments by 0.3 μB on average, and gave an order to 10 of 11 that really have none. Its competing phases and elements may have used any of our builds. Put on one zero, their energies agreed within 0.13 meV per atom in nine of ten, but about one magnetic run in fifty ended in another state."}, "notes": ["The moments are spins alone, and a site's is that within a sphere whose radius is about 0.4 of its atom's shortest bond.", "In our tests on oxides, the gap in r²SCAN with a U missed measured ones by 0.5 eV on average, and was about as often too wide as too narrow.", "The nearest spins form triangles, whose three spins can't all be opposed. So a non-collinear order, which this search leaves out, may be lower."], "caution": "Some of these results are doubtful; see the notes after them.", "values": {"magnetic_order": "antiferromagnetic", "kind_of_order_is_decided_in_this_method": true, "net_moment_μB_per_formula_unit": 0.0, "site_moments_μB": {"V": [1.58, -1.58]}, "list_of_orders": [{"order": "the ground state's order (spins opposed in 2/3 of the V–V pairs at 5.43 Å and all at 8.02 Å)", "energy_meV_per_magnetic_atom": -4.2}, {"order": "spins opposed in 2/3 of the V–V pairs at 5.43 Å and none at 8.02 Å", "energy_meV_per_magnetic_atom": -4.1}, {"order": "parallel spins", "energy_meV_per_magnetic_atom": 0}, {"order": "spins opposed in none of the V–V pairs at 5.43 Å and all at 8.02 Å", "energy_meV_per_magnetic_atom": 0.0}]}, "structure": {"cell": {"a": 5.432, "c": 8.023}, "sites": [["Rb", "1a", 0, 0, 0], ["Rb", "2d", "1/3", "2/3", 0.2381], ["V", "1b", 0, 0, 0.5], ["P", "2d", "1/3", "2/3", 0.705], ["O", "2d", "1/3", "2/3", 0.8947], ["O", "6i", 0.1775, 0.8225, 0.6434]], "relaxed_in": "r²SCAN+U (U = 1 eV on V)", "starting_structure": "a calculated one from the Alexandria database"}, "ground_state": {"method": "r²SCAN+U", "program": "dft", "energy_above_hull_meV_per_atom": 0}, "notes_on_the_results": {"notes": ["By their coarse meshes of k-points, the list's energies can be several meV off.", "Spins are opposed in 2/3 of the V–V pairs at 5.43 Å. The spins form alternating (011) layers, 4.1 Å apart.", "This is the lowest state found from five collinear starts. The list's distances and energies, per V, are from rougher runs with fewer k-points, on the structure relaxed from parallel spins. With the full k-points, and relaxed only where that promised a gain, this state lies 4.1 meV per V below parallel spins. Relaxing this order promised next to no gain, so its structure is the one to which the parallel start relaxed. The list leaves out the state without moments, which lies at +1916.", "The electrons with a U may settle in several states, and this is the lowest that a search found in this cell. A run that starts from free atoms' orbitals, with high parallel spins, ends instead in a metal. That lies 21 meV per atom above the lowest state that a search of the orbitals finds, with both on a starting guess that a learned potential had relaxed and DFT hadn't."]}}